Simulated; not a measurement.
{"formula": "BiMnRuO6", "space_group": "P4_2nm", "property": "orbital make-up of the electronic states", "method": {"name": "r²SCAN+U (U = 1.7 eV on Mn), with Löwdin's projections of the states", "program": "our DFT code", "known_error": "In our tests on eleven compounds of Cr to Ni, VASP's U, which acts on other orbitals than our DFT code's, gave the d states 1 to 9 points more of the valence edge, in one made the lowest empty state another band's, and moved the d states' centre up by up to 0.4 eV and the anion's p down by up to 0.6 in the five where those were compared, while another choice of orbitals often changes a share by 10 to 60% of itself."}, "notes": ["Our DFT code projects the states on free atoms' orbitals, made orthogonal by Löwdin's method, and our own script averages over energy, so counts and shares are approximate.", "A shell's centre is the mean energy of the middle 80% of its filled states, over all its element's atoms, and its marks are the means around their 10% and 90% points. Its count includes its share of the bonds, so a formally empty shell has one too.", "What a shell has below the lowest energy that is counted, as in the 2s bands of N, O and F, is left out, so its count can be short.", "Energies are from the Fermi level, and states are counted down to −12 eV, or −17 for Bi 6s. A shell may have gaps between its marks, so its centre is a mean and needn't be a level. Weight in a distant band can pull a mark far out, and the centre too.", "The U lowers the filled states of the shell that it acts on and raises the empty ones, so these figures depend on its size.", "Densities of states are of both spins, and are converged to about 5%, except beside narrow peaks and in dips. Those at the Fermi level are averaged over about 0.1 eV, so beside a steep edge they take in its tail.", "The rest of the states lies in shells that aren't named, such as most elements' outer s, or in no orbital, as between the atoms. Most metals' empty p shells aren't projected on, so their neighbours' counts and shares take in part of that weight.", "These states are calculated without spin–orbit coupling, which would split Bi 6p.", "The remaining notes are on the crystal's structure and ground state.", "The magnetic orders were compared without spin–orbit coupling, which is strong on Ru, and can change which is lowest.", "r²SCAN+U can choose the wrong magnetic order, or give one to a crystal that really has none."], "caution": "The crystal's structure or ground state is in some doubt; see the notes after the results.", "structure": {"cell": {"a": 4.768, "c": 9.416}, "sites": [["Bi", "2a", 0, 0, 0], ["Mn", "2a", 0, 0, 0.3329], ["Ru", "2a", 0, 0, 0.6665], ["O", "4c", 0.1761, 0.1761, 0.4946], ["O", "4c", 0.1911, 0.1911, 0.813], ["O", "4c", 0.2041, 0.2041, 0.1764]], "relaxed_in": "r²SCAN+U (U = 1.7 eV on Mn)", "starting_structure": "a calculated one from the Alexandria database"}, "values": {"filled_shells": {"Bi 6s": {"electrons_per_atom": 1.3, "centre_eV": -9.37, "lower_mark_eV": -10.8, "upper_mark_eV": -1.8}, "Bi 6p": {"electrons_per_atom": 1.1, "centre_eV": -5.61, "lower_mark_eV": -7.4, "upper_mark_eV": -2.7}, "Mn 3d": {"electrons_per_atom": 4.9, "centre_eV": -4.32, "lower_mark_eV": -6.5, "upper_mark_eV": -1.5}, "Ru 4d": {"electrons_per_atom": 5.7, "centre_eV": -4.3, "lower_mark_eV": -7.1, "upper_mark_eV": -1.0}, "O 2p": {"electrons_per_atom": 4.9, "centre_eV": -4.12, "lower_mark_eV": -6.9, "upper_mark_eV": -1.7}}, "states_at_the_fermi_level_per_eV_per_atom": 0.064, "mean_states_per_eV_per_atom_in_ranges_from_the_fermi_level": {"−1.5 to 0 eV": 0.32, "−0.3 to 0 eV": 0.088, "0 to 0.3 eV": 0.15, "0 to 1.5 eV": 0.33}, "shares_at_the_fermi_level_percent": {"O 2p": 49, "Mn 3d": 18, "Ru 4d": 15, "Bi 6s": 11, "Bi 6p": 1, "the rest": 6}, "states_at_the_fermi_level_per_eV_per_atom_of_its_element": {"Bi 6s": 0.065, "Bi 6p": 0.005, "Mn 3d": 0.1, "Ru 4d": 0.085, "O 2p": 0.047}}, "ground_state": {"method": "r²SCAN+U", "program": "our DFT code", "energy_above_hull_meV_per_atom": 116, "magnetic_order": "ferrimagnetic", "kind_of_order_is_decided_in_this_method": false}, "notes_on_the_results": {"notes": ["Within 1.5 eV of the Fermi level the density of states, per eV and atom and averaged over about 0.1 eV, is highest (0.59) at +0.75 eV. It stays above half of that from +0.23 to +1.18 eV. Within 1.5 eV of the Fermi level it is lowest (0.054) at +0.05 eV.", "The remaining notes are on the crystal's structure and ground state.", "The crystal lies 116 meV per atom above another structure of this formula, one from our own calculations in space group P312.", "The magnetic order is undecided, since the lowest states are too close to rank with confidence.", "The gap depends on the order: in r²SCAN+U and on the same k-points, another state, with opposed spins and no net moment, has a gap of 0.22 eV.", "The electrons with a U may settle in several states, and this is the lowest that a search found in this cell.", "The crystal comes out as a metal with its U, which suits insulators: a U favours moments, and an order of charges or orbitals that would open a gap can be missed."]}, "run_times": {"this_property": ["Our DFT code, r²SCAN+U single point with density of states (18 atoms, 256 k-points, 1,372-point k-mesh for the density of states, spin-polarised): 1.7 min on 16 vCPUs (AMD EPYC)."]}}